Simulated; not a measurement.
{"formula": "Rb2Pt3PuS6", "space_group": "Fmmm", "property": "relaxed structure and formation energy", "method": {"name": "r²SCAN+rVV10", "program": "dft", "known_error": "On compounds of Pa to Cm in our tests, with or without rVV10, it missed over 50 measured formation enthalpies by 0.07 to 0.08 eV per atom and 147 volumes by 2.2% on average."}, "notes": ["A learned potential took the relaxation's first steps, and DFT finished it. No distortion of lower symmetry was looked for, except any that an order of spins or orbitals brings, so the crystal may be unstable against one.", "The hull is built from a list of measured and predicted phases of these elements, in the same method. Most of those were relaxed by a learned potential and then loosely by DFT, which in a few left the potential's cell as it was.", "In our tests the cohesive energies of 22 transition metals missed by 0.4 eV per atom on average, and a compound carries its elements' errors in proportion.", "In our tests the cohesive energies of Th to Cm missed by up to 1 eV per atom.", "The density takes Pu's mass number as 244.", "A label such as Rb1 counts that element's sites, in the structure's order.", "The formation energy is relative to bcc Rb, fcc Pt, distorted δ-Pu (not its usual form, antiferromagnetic in r²SCAN+rVV10, unlike the real metal) and orthorhombic S₈.", "Our list of phases has no other structure of this formula, so none was compared.", "A partly filled 5f shell has several states in r²SCAN, and a calculation can end in one that is up to 0.1 eV per atom above the lowest, with another gap and another ranking of the magnetic orders.", "The moments on plutonium are the spins alone, without the orbital moment, which opposes the spin and is usually as large or larger. The real moments on plutonium, and their order, may be quite different, or they may vanish. With five 5f electrons plutonium's real moment is about 1 μB at most, and with six it is zero, so a larger spin here doesn't mean a larger real moment.", "Plutonium has no stable isotope, so this crystal is radioactive.", "The calculation leaves out spin–orbit coupling, which may narrow its gap.", "r²SCAN+rVV10 can choose the wrong magnetic order, or give one to a crystal that really has none."], "structure": {"cell": {"a": 9.689, "b": 14.308, "c": 16.8}, "sites": [["Rb", "8f", 0.25, 0.25, 0.25], ["Rb", "8h", 0, 0.1948, 0], ["Pt", "8g", 0.3304, 0, 0], ["Pt", "16n", 0.1641, 0, 0.1595], ["Pu", "8i", 0, 0, 0.3315], ["S", "16m", 0, 0.112, 0.1984], ["S", "32p", 0.1916, 0.1131, 0.3999]], "relaxed_in": "r²SCAN+rVV10", "before_relaxation": {"source": "a guess, made by putting other elements into another crystal's structure, and relaxing or resizing it with learned potentials", "space_group": "Fmmm", "cell": {"a": 9.858, "b": 14.656, "c": 17.111}, "sites": [["Rb", "8f", 0.25, 0.25, 0.25], ["Rb", "8h", 0, 0.184, 0], ["Pt", "8g", 0.3273, 0, 0], ["Pt", "16n", 0.1628, 0, 0.1581], ["Pu", "8i", 0, 0, 0.3304], ["S", "16m", 0, 0.1084, 0.1975], ["S", "32p", 0.1926, 0.1088, 0.4]]}}, "values": {"formation_energy_eV_per_atom": -1.139, "energy_above_hull_meV_per_atom": 0, "cohesive_energy_eV_per_atom": 4.65, "band_gap_eV": 0.94, "gap_is_direct": true, "least_direct_gap_eV": 0.94, "density_g_per_cm3": 6.8, "volume_Å3_per_atom": 24.26, "magnetic_order": "antiferromagnetic", "kind_of_order_is_decided_in_this_method": true, "net_moment_μB_per_formula_unit": 0.0, "dimensions_of_bonding": 3, "is_polar": false, "nearest_neighbours_Å": {"Pt–S": 2.34, "Pu–S": 2.72, "Rb–S": 3.24}, "neighbours": {"Rb1": "8 S at 3.24 Å", "Rb2": "10 S (2 at 3.54, 4 at 3.62 and 4 at 3.72 Å)", "Pt1": "4 S at 2.34 Å, 3 Pt (2 at 3.13 and 1 at 3.29 Å) and 2 Pu at 3.27 Å [PtS₄ square]", "Pt2": "4 S (2 at 2.35 and 2 at 2.36 Å), 2 Pt at 3.13 and 3.18 Å and 2 Pu at 3.26 and 3.30 Å [PtS₄ square, angles 86 to 93°]", "Pu": "6 S (4 at 2.72 and 2 at 2.75 Å) and 6 Pt (2 at 3.26, 2 at 3.27 and 2 at 3.30 Å) [PuS₆ trigonal prism]", "S1 and S2": "2 Pt at 2.34 to 2.36 Å (83 to 85° apart), 1 Pu at 2.72 to 2.75 Å and 3 Rb at 3.24 to 3.72 Å"}, "shortest_distances_of_other_pairs_Å": {"Rb–Pt": 3.97}, "lowest_mixture_of_other_formulas": [{"formula": "RbPt2S3", "space_group": "R-3m", "share_of_atoms": 0.5, "formation_energy_eV_per_atom": -0.793, "structure_is_by_analogy": true}, {"formula": "RbPuS2", "space_group": "R-3m", "share_of_atoms": 0.333, "formation_energy_eV_per_atom": -1.953, "structure_is_by_analogy": true}, {"formula": "PtS", "space_group": "P4_2/mmc", "share_of_atoms": 0.167, "formation_energy_eV_per_atom": -0.518, "structure_is_from": "the Materials Project"}], "energy_above_that_mixture_meV_per_atom": -5}, "notes_on_the_results": {"notes": ["Through its 4 S, each Pt shares edges with 2 Pt and 2 Pu. Through its 6 S, Pu shares edges with 6 Pt. That count leaves out Rb.", "The band gap is direct, at a point near k = (0.67, 0, 0). The conduction bands are as low at a point near k = (0.28, 0, 1), to within 0.01 eV. r²SCAN puts the filled 5f levels of plutonium too high and the empty ones too low, so the real gap may be much wider than r²SCAN's. Here k is in the reciprocal axes of the conventional cell.", "Its bands and formation energy have no values with spin–orbit coupling, since the further runs for that didn't find the crystal's gap again, even without the coupling. In r²SCAN+rVV10 their gaps are 0.87 eV with it and 0.31 eV without it, on their own k-mesh."]}, "run_times": {"relaxation_and_ground_state": ["The learned potential PET-OMat, first guess at the structure, which DFT may not use (24 atoms): 17 s on 4 vCPUs (AMD EPYC).", "r²SCAN+rVV10 single point (24 atoms, 16 k-points, spin-polarised): 4.3 min on 4 vCPUs (Intel Xeon).", "r²SCAN+rVV10 single point, 14 runs (spin-polarised): from 41 s (24 atoms, 32 k-points, light settings) to 4.4 min (48 atoms, 16 k-points, light settings) on 16 vCPUs (Intel Xeon), summing to 33 min.", "r²SCAN+rVV10 relaxation (24 atoms, 72 k-points, spin-polarised, 9 steps): 6.5 min on 16 vCPUs (Intel Xeon).", "r²SCAN+rVV10 single point with band energies, 3 runs (24 atoms, spin-polarised): from 2.5 min (3×3×3 k-mesh, bands at 11 k-points) to 7.9 min (72 k-points, bands at 30 k-points) on 16 vCPUs (Intel Xeon), summing to 15 min.", "r²SCAN+rVV10+SOC single point with band energies (24 atoms, 3×3×3 k-mesh, bands at 11 k-points): 8.0 min on 16 vCPUs (Intel Xeon).", "Together these used 17 vCPU-hours."]}}